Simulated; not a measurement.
{"formula": "RbCd(CO3)F", "space_group": "P-6c2", "property": "band gap", "method": {"name": "HSE06, without phonons or spin–orbit coupling, but for the values that name the coupling", "program": "dft"}, "values": {"band_gap_eV": 5.0, "gap_type": "direct", "valence_top_at": "Γ", "conduction_bottom_at": "Γ", "least_direct_gap_eV": 5.0, "band_gap_with_spin_orbit_eV": 5.0}, "measured": ["Measured: band gap 5.35 eV (optical absorption edge).", "Measured: band gap 5.05 eV (powder, 295 K, UV-vis diffuse reflectance)."], "structure": {"cell": {"a": 5.215, "c": 9.093}, "sites": [["Rb", "2a", 0, 0, 0], ["Cd", "2d", "1/3", "2/3", 0.25], ["C", "2f", "2/3", "1/3", 0.25], ["O", "6k", 0.3952, 0.1231, 0.25], ["F", "2c", "1/3", "2/3", 0]], "relaxed_in": "r²SCAN", "starting_structure": "a measured one from the Crystallography Open Database"}, "ground_state": {"method": "r²SCAN", "program": "dft", "energy_above_hull_meV_per_atom": 0, "band_gap_eV": 3.77, "magnetic_order": "none"}, "notes_on_the_results": {"notes": ["Spin–orbit coupling doesn't change the gap in r²SCAN on this structure, and so is taken not to change HSE06's."], "on_the_method": {"known_error": "In our tests on crystals other than halides to which it gave 4 to 6 eV, HSE06 missed 14 measured band gaps by 0.4 eV on average, nearly always too narrow, and 28 edges of absorption by as much, either way."}}, "run_times": {"this_property": ["HSE06 single point with band energies (14 atoms, 32 k-points, bands at 2 k-points): 23 s on 16 vCPUs (AMD EPYC).", "r²SCAN+SOC single point with band energies (14 atoms, 75 k-points, with a search for the band edges over many further k-points): 24 s on 16 vCPUs (AMD EPYC).", "Together these used 13 vCPU-minutes.", "Of these, the runs added for a study of the band edges with spin–orbit coupling (methods run: r²SCAN+SOC) used 6.4 vCPU-minutes.", "A calculation may also rest on runs that weren't added for it."]}}